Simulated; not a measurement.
{"formula": "La3AlO6", "space_group": "Cmc2_1", "property": "refractive index and optical absorption", "method": {"name": "r²SCAN by independent particles, moved to HSE06's gap, without excitons, local fields, phonons or spin–orbit coupling", "program": "dft", "known_error": "In our tests on 54 crystals with direct gaps over 1.2 eV, it missed the refractive index measured below the gap by 3% on average, while Abbe numbers were about a quarter too high, and absorption near the edge was often only half the measured."}, "notes": ["r²SCAN misplaces the f levels of La, so the transitions from or to them are unreliable.", "The remaining notes are on the crystal's structure and ground state.", "The gap in r²SCAN is typically 20 to 30% too narrow, by our tests."], "values": {"refractive_index_at_long_wavelengths": 1.91, "electronic_permittivity": 3.65, "refractive_index_at_589_nm": 1.94, "refractive_index_at_589_nm_by_polarisation": {"along a": 1.95, "along b": 1.93, "along c": 1.94}, "birefringence_at_long_wavelengths": 0.014, "birefringence_at_589_nm": 0.015, "abbe_number": 44, "onset_of_direct_absorption_at_1_per_μm_eV": 6.05, "onset_above_band_gap_eV": 0.25, "onset_of_direct_absorption_at_10_per_μm_eV": 6.43, "direct_absorption_at_589_nm_per_μm": 0, "efficiency_of_an_ideal_solar_cell_0.5_μm_thick_by_direct_absorption_percent": 0.0}, "structure": {"cell": {"a": 9.367, "b": 11.781, "c": 5.637}, "sites": [["La", "4a", 0, 0.1062, 0], ["La", "8b", 0.1929, 0.3924, 0.0356], ["Al", "4a", 0, 0.307, 0.5763], ["O", "4a", 0, 0.2876, 0.2642], ["O", "4a", 0, 0.4487, 0.6876], ["O", "8b", 0.147, 0.2418, 0.7259], ["O", "8b", 0.159, 0.0107, 0.2714]], "relaxed_in": "r²SCAN", "starting_structure": "a calculated one from the Materials Project"}, "ground_state": {"method": "r²SCAN", "program": "dft", "energy_above_hull_meV_per_atom": 22, "magnetic_order": "none"}, "notes_on_the_results": {"notes": ["Every transition is moved up by 1.13 eV, which makes the least direct gap 5.85 eV, as in HSE06. The band gap in HSE06 is 5.80 eV, and without phonons nothing is absorbed between the two.", "The transition across r²SCAN's least direct gap, at Γ, is weak: its Kane energy 2|p|²/m is 0.03 eV, as a mean over polarisations (0.08 along a, 0.00 along b and 0.00 along c). The first transition at that point whose mean Kane energy is 1 eV or more lies 0.57 eV higher.", "Some polarisation reaches 1 per μm at 6.03 eV, and at 6.21 eV all of them do, a spread of 0.18 eV. By axis, it is first reached at 6.03 eV along a, 6.21 eV along b and 6.04 eV along c.", "Up to 13 eV, the mean ε₂, smoothed, has peaks of 4.8 at 8.5 eV and 5.4 at 10.5 eV.", "The onsets share the error of HSE06's gap. In our tests on crystals other than halides to which it gave 4 to 6 eV, HSE06 missed 14 measured band gaps by 0.4 eV on average, nearly always too narrow, and 28 edges of absorption by as much, either way."]}, "run_times": {"this_property": ["HSE06 single point (20 atoms, 16 k-points): 72 s on 16 vCPUs (Intel Xeon).", "r²SCAN single point with independent-particle optics, 2 runs (20 atoms, 54 k-points): 34 s (1 k-point for the optics, 112 empty bands) and 7.7 min (137 empty bands) on 4 vCPUs (AMD EPYC).", "Together these used 52 vCPU-minutes."]}}